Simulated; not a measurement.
{"material": "amorphous Ge₄₃Te₅₇", "family": "selector and phase-change alloys", "design": {"base": "Te", "second": "Ge", "second_percent": 43, "third": null, "third_percent": 0, "fourth": null, "fourth_percent": 0}, "nominal_atomic_percent": {"Ge": 43.0, "Te": 57.0}, "method": "One cell of this glass, which learned potentials quenched from the melt and DFT then relaxed. One cell's values scatter about the glass's. The melts were cooled under a load, which was chosen to bring six trial glasses near their measured densities. So fast a quench leaves more disorder than a real glass has, and the composition may really crystallise or unmix. VASP then calculated the cells in r²SCAN+rVV10 at one k-point, without spin. A cell counts as relaxed if no force is over 0.15 eV/Å. A learned potential proposes how the ions follow a strain or a field, and directions in which it slides are pinned. That can leave one cell's modulus a fifth too high. The moduli are Voigt's averages, an upper bound. Neighbours are counted within 0.4 Å of the sum of their covalent radii but not across four-membered rings, and their means are over the atoms. The mean bond length averages each kind of bond's median. The formation energy is from the elements' crystals and molecules, whose runs had their own cutoff and k-meshes, with no correction. The electrons' responses are plain r²SCAN's. The spectrum is of independent electrons on a finer mesh, with the empty bands raised by HSE06's shift. Tauc's line is fitted where α is 100,000 to 400,000 per cm. The index is at 1550 nm, from that spectrum alone. The index leaves out the defects' absorption, below the Tauc gap or under 0.25 eV in r²SCAN. A nearly gapless cell's index can be a fifth from the others'.", "check_against_measurements": {"summary": "Against measurements on chalcogenide films and glasses, this method's mean error, and its root-mean-square error in a change, were: density 3% low and 4% (32 cases, and 1 with no value); Young's modulus 14% low and 20% (32 cases); index 7% high and 11% (18 cases); dielectric constant κ 4% high and 24% (8 cases, and 2 with no value); Tauc gap 22% low and 29% (27 cases). Over amorphous materials of all sorts, they were 1% high and 2% for 50 bond lengths, and 1% high and 13% for 53 coordination numbers. Between like materials the Tauc gap did no better than predicting no change. There were too few cases to judge dielectric constant κ. No formation energy or thermal conductivity was compared.", "properties": {"density": {"bar": "met", "least_change_taken_as_resolved": "10%"}, "Young's modulus": {"bar": "missed, with an error in a change of 20%, against a bar of 13% and 44% for predicting no change", "least_change_taken_as_resolved": "22%"}, "refractive index": {"bar": "missed, with an error in a change of 11%, against a bar of 3.5% and 22% for predicting no change", "least_change_taken_as_resolved": "13%"}, "mean bond length": {"bar": "missed, with an error in a change of 2.7% among films, against a bar of 2% and 22% for predicting no change", "least_change_taken_as_resolved": "4%"}, "mean coordination number": {"bar": "missed, with an error in a change of 13% (15% among films), against a bar of 10% and 69% for predicting no change", "least_change_taken_as_resolved": "17%"}}, "failed": {"Tauc gap, between like materials": "an error in a change of 29%, against a bar of 9% and 24% for predicting no change"}}, "atoms_in_the_cell": {"Ge": 43, "Te": 57}, "density_g_per_cm3": 5.51, "youngs_modulus_gpa": 25.436, "mean_coordination": 2.9, "mean_bond_length_angstrom": 2.704, "formation_energy_ev_per_atom": 0.064, "refractive_index": 4.695, "bulk_modulus_gpa": 20.296, "shear_modulus_gpa": 9.851, "hse06_gap_between_levels_at_gamma_ev": 0.496, "failures": ["It gave no response to a field. Its gap in r²SCAN is under 0.25 eV, which is too narrow for a finite field."], "structure_from_the_learned_potential": {"cubic_cell_side_angstrom": 14.536, "positions_angstrom": {"Ge": [[4.332, 6.397, 9.064], [9.502, 13.887, 7.273], [10.704, 7.498, 0.149], [6.527, 9.505, 8.013], [11.349, 0.853, 3.806], [1.074, 9.121, 6.69], [6.498, 7.955, 2.462], [1.082, 7.891, 12.148], [11.13, 6.522, 7.139], [0.439, 0.176, 4.928], [11.796, 2.538, 9.498], [13.585, 7.901, 3.841], [11.763, 12.466, 12.591], [5.869, 11.39, 1.819], [13.615, 12.558, 1.855], [12.493, 9.322, 14.272], [10.388, 3.94, 12.78], [9.853, 12.031, 1.668], [8.942, 3.087, 6.26], [8.196, 1.526, 10.008], [7.466, 14.301, 3.77], [13.715, 4.577, 6.2], [3.32, 10.38, 7.1], [14.278, 1.63, 1.097], [14.002, 5.515, 0.006], [13.459, 9.899, 7.749], [11.002, 0.341, 12.704], [7.953, 4.927, 13.348], [8.77, 5.427, 2.483], [3.559, 9.937, 4.09], [6.663, 1.286, 12.07], [3.395, 9.75, 9.598], [4.04, 2.437, 8.148], [2.081, 14.182, 8.826], [3.481, 9.153, 0.491], [8.968, 9.486, 7.45], [3.545, 13.87, 13.156], [3.609, 4.486, 11.993], [0.267, 2.255, 6.308], [11.651, 11.39, 10.262], [2.727, 2.734, 13.522], [5.131, 5.041, 5.045], [7.883, 12.717, 9.369]], "Te": [[12.412, 12.36, 7.916], [5.71, 8.759, 10.445], [3.44, 6.882, 13.012], [0.535, 10.157, 4.28], [0.115, 7.904, 0.78], [5.898, 4.355, 7.549], [1.377, 3.927, 1.027], [3.62, 7.585, 2.707], [13.065, 2.779, 3.239], [5.781, 11.992, 7.675], [11.132, 1.549, 6.718], [11.479, 14.212, 1.252], [12.895, 9.065, 10.169], [0.89, 6.553, 5.504], [3.288, 11.669, 1.909], [2.192, 13.279, 6.278], [1.766, 7.687, 9.437], [8.911, 1.528, 13.794], [11.827, 8.783, 5.976], [8.758, 2.113, 3.559], [8.961, 6.992, 8.399], [8.846, 7.394, 12.724], [6.192, 9.595, 14.526], [12.952, 5.32, 8.626], [14.075, 12.073, 13.651], [14.339, 5.376, 11.964], [2.708, 3.01, 5.867], [0.663, 12.111, 9.897], [12.804, 13.271, 4.724], [9.146, 10.442, 10.027], [12.665, 2.355, 12.408], [5.755, 2.847, 3.405], [9.14, 12.684, 4.873], [7.358, 1.056, 7.507], [12.053, 10.311, 2.215], [11.501, 5.0, 0.881], [1.609, 0.37, 2.617], [6.442, 10.29, 4.081], [7.511, 6.288, 4.716], [6.167, 4.254, 11.418], [9.392, 3.84, 9.983], [6.485, 5.326, 0.978], [4.714, 1.475, 0.035], [6.75, 12.911, 11.889], [9.414, 8.05, 2.405], [1.335, 0.814, 12.524], [2.476, 4.124, 9.672], [4.723, 8.036, 6.692], [11.495, 6.382, 11.792], [11.346, 5.017, 5.006], [4.59, 14.266, 10.649], [9.727, 11.202, 13.598], [2.525, 11.058, 11.672], [7.182, 13.589, 1.232], [10.389, 0.036, 10.129], [5.098, 0.441, 4.686], [0.03, 1.377, 8.74]]}}, "structure_relaxed_by_dft": {"cubic_cell_side_angstrom": 14.633, "positions_angstrom": {"Ge": [[4.328, 6.448, 9.173], [9.612, 13.986, 7.29], [10.857, 7.634, 0.313], [6.514, 9.524, 8.029], [11.466, 0.726, 3.645], [1.044, 9.104, 6.683], [6.494, 7.949, 2.517], [1.12, 7.795, 12.229], [11.15, 6.594, 7.095], [0.519, 0.341, 4.987], [11.932, 2.503, 9.32], [13.54, 8.03, 3.759], [11.679, 12.564, 12.639], [5.802, 11.426, 1.828], [13.649, 12.872, 1.654], [12.701, 9.376, 14.316], [10.583, 4.111, 12.777], [9.78, 11.906, 1.752], [9.089, 3.145, 6.289], [8.36, 1.603, 9.978], [7.623, 14.377, 3.834], [13.75, 4.622, 6.115], [3.292, 10.377, 7.097], [14.587, 1.438, 1.188], [14.132, 5.506, 0.049], [13.487, 9.902, 7.774], [10.958, 0.356, 12.682], [8.175, 5.067, 13.435], [8.905, 5.472, 2.647], [3.514, 9.915, 4.071], [6.777, 1.285, 11.943], [3.273, 9.763, 9.619], [4.155, 2.485, 8.31], [1.992, 14.232, 8.951], [3.429, 9.068, 0.509], [8.993, 9.55, 7.483], [3.612, 13.992, 13.218], [3.831, 4.45, 12.239], [0.295, 2.358, 6.471], [11.553, 11.382, 10.364], [2.846, 2.724, 13.769], [5.153, 5.025, 5.164], [7.842, 12.748, 9.189]], "Te": [[12.357, 12.34, 8.054], [5.636, 8.808, 10.455], [3.562, 6.938, 13.071], [0.457, 10.201, 4.33], [0.15, 7.913, 0.829], [5.982, 4.419, 7.702], [1.348, 3.866, 1.132], [3.648, 7.5, 2.725], [13.102, 2.703, 3.179], [5.684, 12.024, 7.607], [11.299, 1.662, 6.772], [11.246, 14.194, 1.254], [13.048, 9.209, 10.281], [0.81, 6.552, 5.287], [3.18, 11.65, 1.894], [2.229, 13.529, 6.406], [1.666, 7.636, 9.505], [8.791, 1.367, 13.766], [11.802, 8.887, 5.948], [8.998, 2.053, 3.631], [8.954, 7.049, 8.372], [9.07, 7.525, 12.851], [6.14, 9.672, 14.589], [13.047, 5.447, 8.539], [14.067, 12.361, 13.593], [14.483, 5.308, 12.074], [2.71, 3.238, 6.149], [0.639, 12.155, 9.952], [13.004, 13.481, 4.776], [9.033, 10.465, 10.085], [12.667, 2.345, 12.754], [5.882, 2.876, 3.543], [9.13, 12.626, 4.993], [7.444, 1.089, 7.546], [12.278, 10.528, 2.136], [11.567, 5.093, 0.861], [1.965, 0.582, 2.83], [6.384, 10.303, 4.094], [7.475, 6.389, 4.747], [6.421, 4.365, 11.528], [9.602, 3.891, 10.018], [6.723, 5.297, 0.939], [4.744, 1.333, 0.215], [6.63, 13.046, 11.637], [9.528, 8.118, 2.521], [1.321, 0.83, 12.833], [2.604, 4.007, 9.987], [4.678, 8.035, 6.734], [11.664, 6.466, 11.86], [11.336, 5.057, 4.972], [4.477, 14.597, 10.526], [9.627, 11.341, 13.69], [2.578, 11.215, 11.695], [7.215, 13.584, 1.309], [10.496, 0.076, 10.129], [5.291, 0.478, 4.819], [0.135, 1.564, 8.993]]}}, "run_times": ["melt and quench on a learned NEP in LAMMPS, and an anneal on PET-MAD-S 1.6, 6 runs (100 atoms): 816 to 1,167 s each on 4 vCPUs (Intel Xeon).", "r²SCAN+rVV10 relaxation in VASP, 4 runs (100 atoms): 527 to 2,730 s each on 16 vCPUs (AMD EPYC, Intel Xeon).", "r²SCAN response to a field in VASP, with no result: 60 s on 16 vCPUs (Intel Xeon).", "r²SCAN+rVV10 elastic constants in VASP, 4 runs (100 atoms): 691 to 1,778 s each on 16 vCPUs (AMD EPYC, Intel Xeon).", "HSE06 levels in VASP, 3 runs (100 atoms): 201 to 229 s each on 16 vCPUs (AMD EPYC, Intel Xeon).", "r²SCAN optical spectrum in VASP, 3 runs (100 atoms): 415 to 904 s each on 16 vCPUs (AMD EPYC).", "r²SCAN response to a field in VASP, 2 runs (100 atoms): 3,128 to 3,292 s each on 16 vCPUs (AMD EPYC).", "r²SCAN+rVV10 force constants in VASP, 2 runs (100 atoms): 483 to 620 s each on 16 vCPUs (AMD EPYC)."]}